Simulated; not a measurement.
{"formula": "Ca2ZrO4", "space_group": "Pbam", "property": "point defect", "of": {"defect": "Li on Ca's site"}, "method": {"name": "HSE06 supercell at one k-point, with the atoms held where r²SCAN left them after a search in PBEsol, and corrected for its size", "program": "VASP 6.6.1, with our DFT code for the band gap and the permittivities, and pydefect 0.10.1 for the correction", "known_error": "Only two deep acceptors' levels were checked, which were 0.06 and 0.13 eV deeper than measured; it binds localised holes less deeply than our study in r²SCAN, by up to 2 eV in the widest gaps."}, "notes": ["Charges from +1 to −1 were calculated, in a supercell of 84 atoms whose images lie 11.4 Å apart. There, at one mean-value k-point, away from Γ, VASP relaxed ten defect structures with PBEsol, and then, with r²SCAN, the best at each charge that the defect held. A relaxation stops, often at its first step in the second functional, once it is predicted to gain under 4 meV more in the first or 8 meV in the second, and that gain is counted. One that runs out of steps may have up to 50 meV left. The size correction (after Kumagai and Oba) uses a static permittivity of 13 to 25 by axis.", "This Li has no valence electron left to give once the defect's charge is −1, so at +1 the further holes are on the host's atoms. Only the nearest neighbours are listed, so longer bonds may be left out.", "The remaining notes are on the crystal's structure and ground state.", "The gap in r²SCAN is typically 20 to 30% too narrow, by our tests."], "caution": "Some of these results are doubtful; see the notes after them.", "values": {"host_band_gap_eV": 5.46, "stable_charges": [1, 0, -1], "further_charges_may_be_stable": true, "transition_levels": [{"charges": "+1/0", "above_valence_band_eV": 0.47, "below_conduction_band_eV": 4.99}, {"charges": "0/-1", "above_valence_band_eV": 0.61, "below_conduction_band_eV": 4.85}]}, "structure": {"cell": {"a": 5.716, "b": 9.854, "c": 3.289}, "sites": [["Ca", "4g", 0.0667, 0.3197, 0], ["Zr", "2b", 0, 0, 0.5], ["O", "4g", 0.2293, 0.0439, 0], ["O", "4h", 0.1389, 0.8055, 0.5]], "relaxed_in": "r²SCAN", "starting_structure": "a calculated one from the Open Quantum Materials Database"}, "ground_state": {"method": "r²SCAN", "program": "our DFT code", "energy_above_hull_meV_per_atom": 0, "magnetic_order": "none"}, "notes_on_the_results": {"notes": ["VASP then ran HSE06 on three of the defect's structures and on the perfect cell, with the atoms held. Those are the states that were stable in r²SCAN or might become so, and the hybrid hasn't tested any other charge. The valence-band top is the perfect cell's highest level, moved by r²SCAN's step from its k-point to the true top, and the gap of 5.5 eV is HSE06's by our DFT code.", "As the Fermi level rises through the gap, the defect's charge goes from +1 to 0, then −1. (+1/0) lies 0.47 eV above the valence-band top and 4.99 eV below the conduction-band bottom. (0/−1) lies 0.61 eV above the valence-band top and 4.85 eV below the conduction-band bottom.", "Counting from the valence-band top, the study from r²SCAN's energies, in the same gap, has (0/−1) at 0.93 eV. That study's energy at a charge of 0 isn't plain r²SCAN's, whose self-interaction tends to spread a carrier. The trapped hole's energy is taken from its orbital, as calculated in the same structure without that carrier.", "At a charge of −1, it has 5 O at 2.16 to 2.35 Å, where Ca had 6 O at 2.35 to 2.50 Å (of which 2 O are now 2.93 to 3.18 Å away), and lies 0.6 Å off the site. At a charge of 0, with one unpaired electron and 71% of the atoms' spin on one O, it has 5 O at 2.15 to 2.30 Å, where Ca had 6 O at 2.35 to 2.50 Å (of which 2 O are now 2.90 to 3.08 Å away), and lies 0.6 Å off the site. At a charge of +1, it has 5 O at 2.17 to 2.27 Å, where Ca had 6 O at 2.35 to 2.50 Å (of which 2 O are now 3.14 to 3.26 Å away), and lies 0.7 Å off the site, and one O atom has moved 1.0 Å off its site, and two O have formed a bond of 1.53 Å.", "With self-interaction taken out, the study in r²SCAN traps a hole 0.93 eV from the valence-band top, at a charge of 0. Methods can differ by half an eV or more on such a carrier, even on one structure.", "No starting structure put a second hole into the first one's distortion, so a state with two may lie lower than any here, which would deepen its level or add one.", "The charge 0 is stable by only 0.07 eV, which is within this method's error, so it may not be stable at all. In the study in r²SCAN, the last hole at a charge of +1 is bound hardly more deeply, if at all, than one that traps itself in the perfect crystal, which gains 0.45 eV with its self-interaction avoided. So it may belong or pass to the host, and that charge may not be stable. HSE06 often makes so wide a gap too narrow, by a few tenths of an eV or, in the widest, by over 2 eV, so levels may lie further from one edge or both than is given, and one just inside the true gap may be missed.", "The remaining notes are on the crystal's structure and ground state.", "Learned potentials relaxed some other structures of this formula and put them higher, and DFT didn't calculate them, so one may still be lower."]}, "run_times": {"this_property": ["Our DFT code, r²SCAN single point (14 atoms, 60 k-points): 12 s on 4 vCPUs (Intel Xeon Platinum 8259CL).", "Our DFT code, HSE06 single point with band energies (14 atoms, 30 k-points, bands at 1 k-point): 30 s on 16 vCPUs (AMD EPYC).", "Our DFT code, r²SCAN single point with band energies (14 atoms, 135 k-points, bands at 4 k-points): 13 s on 4 vCPUs (Intel Xeon 6975P-C).", "Our DFT code, r²SCAN DFPT Γ-point phonons, permittivity and Born charges with their ground state (14 atoms, 60 k-points, further k-points of its own for the field's response): 68 s on 4 vCPUs (Intel Xeon 6975P-C).", "pydefect, finite-size charge corrections, 25 runs: 2 to 3 s each on 4 vCPUs (AMD EPYC), summing to 62 s.", "Its runs, timed or not, include those on the perfect crystal, and the semilocal search for the defect's structures."]}}